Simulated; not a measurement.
{"formula": "BaCaZnS3", "space_group": "Cmcm", "property": "large polarons", "method": {"name": "r²SCAN, by Fröhlich's model and Feynman's solution of it, from the band masses, the Born charges and the vibrations at Γ", "program": "our DFT code", "known_error": "In our tests on six simple semiconductors and halides, the electrons' coupling lay within 20% of the value that follows from measurements in five (listed by Devreese, arXiv:cond-mat/0004497) and was half of it in CuCl (whose measured phonon we took from memory), and holes, edges of d or f bands and compounds of Pb, Bi or Po weren't tested."}, "notes": ["Masses are in electron masses, at the polar phonons' energy from each band edge, and α is the Fröhlich coupling. The model leaves out short-range forces, which can trap a carrier whatever its α.", "Here k is in the reciprocal vectors of the cell that is given.", "The remaining notes are on the crystal's structure and ground state.", "The gap in r²SCAN is typically 20 to 30% too narrow, by our tests."], "structure": {"cell": {"a": 4.081, "b": 13.657, "c": 10.604}, "sites": [["Ba", "4c", 0, 0.2538, 0.25], ["Ca", "4a", 0, 0, 0], ["Zn", "4c", 0, 0.5349, 0.25], ["S", "4c", 0, 0.935, 0.25], ["S", "8f", 0, 0.3671, 0.5731]], "relaxed_in": "r²SCAN", "starting_structure": "a calculated one from the Open Quantum Materials Database"}, "values": {"electron_frohlich_coupling": 1.96, "electron_polaron_binding_meV": 60, "electron_polaron_mass_m_e": 0.71, "hole_frohlich_coupling": 2.73, "hole_polaron_binding_meV": 86, "hole_polaron_mass_m_e": 1.9, "mean_longitudinal_polar_phonon_meV": 30}, "ground_state": {"method": "r²SCAN", "program": "our DFT code", "energy_above_hull_meV_per_atom": 23, "magnetic_order": "none"}, "repeats": [{"of": "large polarons", "report": ["Large polarons: repeated with the electronic permittivity and Born charges from finite fields in VASP with r²SCAN, and the bands from VASP, at its own edges.", "ε∞ is 4.79 and ε₀ is 12.0, and 1/ε∞ − 1/ε₀, as a mean over directions, is 0.125. The longitudinal polar modes that screen most lie between 16 and 41 meV.", "Electrons, at the zone-boundary point k = (0, 1, 0): the conductivity mass is 0.47, and α uses ⟨√m⟩² = 0.51. With a mean phonon of 30 meV, α is 1.97 and the length √(ħ/2mω) is 15.9 Å. The polaron is bound by 60.5 meV, and its mass is 0.71. By direction and band, the masses run from about 0.28 to 0.88 or more, so one mass stands for them only roughly.", "Holes, at Γ: the conductivity mass is 1.0, and α uses ⟨√m⟩² = 1.0, over 2 bands. With a mean phonon of 30 meV, α is 2.75 and the length √(ħ/2mω) is 11.2 Å. The polaron is bound by 86.2 meV, and its mass is 1.9. The bands' mixing, which is left out, would make it heavier. By direction and band, the masses run from about 0.28 to 2.4 or more, so one mass stands for them only roughly."]}], "notes_on_the_results": {"notes": ["ε∞ is 4.81 and ε₀ is 12.0, and 1/ε∞ − 1/ε₀, as a mean over directions, is 0.125. The longitudinal polar modes that screen most lie between 16 and 42 meV.", "Electrons, at the zone-boundary point k = (0, 1, 0): the conductivity mass is 0.47, and α uses ⟨√m⟩² = 0.51. Summed over the polar modes, α is 1.96, and with a mean phonon of 30 meV the length √(ħ/2mω) is 15.8 Å. The polaron is bound by 60.3 meV, and its mass is 0.71. By direction and band, the masses run from about 0.28 to 0.88 or more, so one mass stands for them only roughly.", "Holes, at Γ: the conductivity mass is 0.99, and α uses ⟨√m⟩² = 1.0, over 2 bands. Summed over the polar modes, α is 2.73, and with a mean phonon of 30 meV the length √(ħ/2mω) is 11.2 Å. The polaron is bound by 85.8 meV, and its mass is 1.9. The bands' mixing, which is left out, would make the polaron heavier. By direction and band, the masses run from about 0.28 to 2.4 or more, so one mass stands for them only roughly."]}, "run_times": {"this_property": ["Our DFT code, r²SCAN DFPT Γ-point phonons, permittivity and Born charges with their ground state (12 atoms, 81 k-points, further k-points of its own for the field's response): 29 s on 16 vCPUs (AMD EPYC).", "Our DFT code, r²SCAN single point with band energies, 2 runs (12 atoms, 48 k-points, bands at 56 k-points): 18 to 19 s each on 4 vCPUs (Intel Xeon).", "Together these used 10 vCPU-minutes."]}}